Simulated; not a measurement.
{"formula": "Y3HfPd12", "space_group": "P4/mmm", "property": "relaxed structure and formation energy", "method": {"name": "r²SCAN", "program": "dft", "known_error": "On alloys and other crystals with few anions or none in our tests, it missed measured formation enthalpies by 0.05 eV per atom and volumes by 1.5% on average. Its competing phases and elements may have used any of our builds. Put on one zero, their energies agreed within 0.13 meV per atom in nine of ten, but about one magnetic run in fifty ended in another state."}, "notes": ["A learned potential took the relaxation's first steps, and DFT finished it. No distortion of lower symmetry was looked for, except any that an order of spins or orbitals brings, so the crystal may be unstable against one.", "The values with spin–orbit coupling rest on a further run, with no atom moved. All the others leave it out.", "The hull is built from a list of measured and predicted phases of these elements, in the same method. Most of those were relaxed by a learned potential and then loosely by DFT, which in a few left the potential's cell as it was.", "In our tests the cohesive energies of 22 transition metals missed by 0.4 eV per atom on average, and a compound carries its elements' errors in proportion.", "The states at the Fermi level are averaged over about 0.1 eV.", "A label such as Y1 counts that element's sites, in the structure's order.", "The formation energy is relative to hcp Y (ferromagnetic in r²SCAN, unlike the real metal; the moments lower that metal by about 40 meV per Y atom), hcp Hf and fcc Pd (ferromagnetic in r²SCAN, unlike the real metal; the moments lower that metal by about 10 meV per Pd atom).", "Our list of phases has no other structure of this formula, so none was compared."], "structure": {"cell": {"a": 4.063, "c": 16.28}, "sites": [["Y", "1a", 0, 0, 0], ["Y", "2g", 0, 0, 0.2523], ["Hf", "1b", 0, 0, 0.5], ["Pd", "1c", 0.5, 0.5, 0], ["Pd", "1d", 0.5, 0.5, 0.5], ["Pd", "2h", 0.5, 0.5, 0.2548], ["Pd", "4i", 0, 0.5, 0.1271], ["Pd", "4i", 0, 0.5, 0.3827]], "relaxed_in": "r²SCAN", "before_relaxation": {"source": "a calculated one from the Alexandria database", "space_group": "P4/mmm", "cell": {"a": 4.102, "c": 16.416}, "sites": [["Y", "1a", 0, 0, 0], ["Y", "2g", 0, 0, 0.2533], ["Hf", "1b", 0, 0, 0.5], ["Pd", "1c", 0.5, 0.5, 0], ["Pd", "1d", 0.5, 0.5, 0.5], ["Pd", "2h", 0.5, 0.5, 0.2551], ["Pd", "4i", 0, 0.5, 0.1274], ["Pd", "4i", 0, 0.5, 0.3831]]}}, "values": {"formation_energy_eV_per_atom": -0.89, "energy_above_hull_meV_per_atom": 1, "cohesive_energy_eV_per_atom": 5.14, "band_gap_eV": 0.0, "states_at_fermi_level_per_eV_per_atom": 0.25, "unenhanced_sommerfeld_coefficient_mJ_per_K2_per_mol_of_atoms": 0.59, "density_g_per_cm3": 10.64, "volume_Å3_per_atom": 16.8, "magnetic_order": "none", "formation_energy_with_spin_orbit_eV_per_atom": -0.886, "band_gap_with_spin_orbit_eV": 0.0, "states_at_fermi_level_with_spin_orbit_per_eV_per_atom": 0.26, "dimensions_of_bonding": 3, "is_polar": false, "nearest_neighbours_Å": {"Hf–Pd": 2.79, "Pd–Pd": 2.79, "Y–Pd": 2.87}, "neighbours": {"Y1 and Y2": "12 Pd at 2.87 to 2.94 Å [cuboctahedron]", "Hf": "12 Pd (8 at 2.79 and 4 at 2.87 Å) [cuboctahedron]", "Pd1, Pd3 and Pd4": "4 Y at 2.87 to 2.90 Å and 8 Pd at 2.87 to 2.91 Å [cuboctahedron]", "Pd2": "8 Pd at 2.79 Å and 4 Hf at 2.87 Å [cuboctahedron]", "Pd5": "2 Hf at 2.79 Å, 8 Pd (2 at 2.79, 4 at 2.87 and 2 at 2.91 Å) and 2 Y at 2.94 Å [cuboctahedron]"}, "lowest_mixture_of_other_formulas": [{"formula": "YHfPd6", "space_group": "P4/mmm", "share_of_atoms": 0.5, "formation_energy_eV_per_atom": -0.899, "structure_is_by_analogy": true}, {"formula": "YPd3", "space_group": "Pm-3m", "share_of_atoms": 0.5, "formation_energy_eV_per_atom": -0.883, "structure_is_from": "the Materials Project"}], "energy_above_that_mixture_meV_per_atom": 1}, "notes_on_the_results": {"notes": ["The relaxed crystal is itself among the listed phases, one from Alexandria.", "No lower state came from starting with parallel spins."]}, "run_times": {"relaxation_and_ground_state": ["The learned potential PET-MAD, first guess at the structure, which DFT may not use (16 atoms): 11 s on 4 vCPUs (Intel Xeon).", "r²SCAN single point, 4 runs (16 atoms): from 18 s (144 k-points, light settings) to 41 s (144 k-points, spin-polarised, light settings) on 4 vCPUs, summing to 1.9 min.", "r²SCAN single point (16 atoms, 768 k-points): 23 s on 16 vCPUs (AMD EPYC).", "r²SCAN relaxation, 2 runs (16 atoms, 4 steps): 10 s (243 k-points) and 24 s (768 k-points) on 16 vCPUs (AMD EPYC).", "r²SCAN single point with band energies (16 atoms, 196 k-points, bands at 103 k-points): 14 s on 16 vCPUs (AMD EPYC).", "r²SCAN single point with density of states (16 atoms, 98 k-points, 784-point k-mesh for the density of states): 10 s on 16 vCPUs (AMD EPYC).", "r²SCAN+SOC single point with density of states (16 atoms, 98 k-points, 784-point k-mesh for the density of states): 40 s on 16 vCPUs (AMD EPYC).", "Together these used 41 vCPU-minutes."]}}